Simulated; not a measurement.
{"material": "an amorphous solid of 50.4% CaO, 27.3% Al₂O₃, 9.2% BaO, 2.2% Y₂O₃, 4.8% B₂O₃, 6.2% MgO by moles", "nominal_atomic_percent": {"Al": 18.02, "B": 3.15, "Ba": 3.04, "Ca": 16.63, "Mg": 2.04, "O": 55.66, "Y": 1.46}, "how_its_cells_were_made": "The learned potential PET-MAD-S 1.6 cooled 6 melts of about 97 atoms (starting temperature 3400 to 4200 K) at 95 to 110 K/ps, with its pressure corrected to DFT's, to 45% of their starting temperature, and then to 300 K in a few ps. VASP, in r²SCAN+rVV10 without spin, then relaxed each glass's atoms and volume at 0 K. Springs kept the hot anions from pairing. So fast a quench leaves more disorder than a real glass has, and the composition may really crystallise or unmix.", "cells": 6, "density": {"method": "The volume that VASP's r²SCAN+rVV10 gave after the learned potential's quench.", "known_error": "It was 4% from the measured density (root mean square) in 45 oxide glasses and dense films.", "g_per_cm3": 3.29}, "thermal_conductivity": {"method": "Calculated by the harmonic theory of Allen and Feldman, in r²SCAN+rVV10 without spin, by our plane-wave PAW DFT code. That relaxed each cell's atoms again at its volume, to 0.003 eV/Å, and found its force constants by perturbation theory, at 500 eV and Γ. They were interpolated to 4×4×4 wavevectors, with the long-ranged forces of the Born charges. A mode's diffusivity sums its couplings to the others by the heat flux, and we gave that sum's delta function a Gaussian's standard deviation of 1.2 meV, which is four spacings of the lower half of the modes. The modes have Bose–Einstein statistics, and the structure is frozen at every temperature. Anharmonicity, the long free paths of sound waves, any electrons' heat and a film's interfaces are left out.", "known_error": "It usually reads low, and it failed its check on films. For about 55 bulk oxide glasses at room temperature, it gave a median 0.8 of the measured value, and 0.65 to 1.1 for eight in ten. About a quarter of those were measured as diffusivities, which we multiplied by our own heat capacities. For 19 oxide and nitride films the median was 0.8 too, but that range was 0.5 to 1.6, and it predicted the changes between one laboratory's films no better than assuming none. In–Zn and In–Ga–Zn oxides read 0.45 to 0.75, and no oxide of Hf or Zr could be checked. Other temperatures are nearly unchecked, and the cold values can be much lower still, as Si₃N₄'s was at 100 K.", "numerical_tests": "In tests on three to fourteen oxide cells each, other k-points, a higher cutoff or HSE06 moved the value at 300 K by under 2%. Twice the atoms moved Al₂O₃'s by 2%, and SiO₂'s by −1 ± 8%. VASP's force constants, with our own sum, agreed within 3% in two cells.", "at_300_k_w_per_m_k": 0.896, "its_standard_error_over_the_cells": 0.02, "by_cell_at_300_k_w_per_m_k": {"1": 0.884, "2": 0.937, "3": 0.853, "4": 0.846, "5": 0.933, "6": 0.921}, "thermal_diffusivity_at_300_k_mm2_per_s": 0.41, "by_temperature_w_per_m_k": {"100 K": 0.459, "150 K": 0.642, "200 K": 0.762, "250 K": 0.841, "300 K": 0.896, "400 K": 0.963, "500 K": 1.0, "600 K": 1.02}}, "minimum_thermal_conductivity": {"method": "Cahill and Pohl's formula, for comparison, with the speeds of sound from Voigt's averages of VASP's r²SCAN+rVV10 elastic constants. For those a learned potential proposed how the ions follow a strain.", "known_error": "For about 75 oxides and nitrides, the value at 300 K was a median 1.0 times the measured one, and 0.7 to 1.6 for eight in ten. Such cells' Young's moduli average about a fifth under the measured ones, so the speeds are probably a tenth low.", "longitudinal_and_transverse_speeds_km_per_s": [5.97, 3.19], "at_300_k_w_per_m_k": 1.0, "at_high_temperature_w_per_m_k": 1.2}, "thermodynamics": {"method": "Our harmonic sums over the same r²SCAN+rVV10 modes of our DFT code, at constant volume.", "known_error": "They weren't checked against measurements. They leave out anharmonicity, expansion, the glass transition and the configurational entropy.", "heat_capacity_j_per_g_k": {"100 K": 0.265, "150 K": 0.407, "200 K": 0.517, "250 K": 0.601, "300 K": 0.665, "400 K": 0.751, "500 K": 0.803, "600 K": 0.836}, "vibrational_entropy_at_300_k_j_per_k_and_mole_of_atoms": 18.2, "zero_point_energy_mev_per_atom": 77.2}, "vibrations": {"method": "Our sums over the same harmonic r²SCAN+rVV10 modes and Allen–Feldman diffusivities of our DFT code, with the cells pooled. A participation ratio is 1 where all atoms share a mode's energy equally.", "known_error": "They weren't checked against measurements. In four cells of various glasses, VASP's wavenumbers agreed within about 5 cm⁻¹ (root mean square). So small a cell describes the lowest band poorly, and overstates a localised mode's participation ratio.", "columns": ["per cent of the modes", "their mean diffusivity in mm²/s", "per cent of the conductivity at 300 K", "their mean participation ratio at Γ", "per cent of the infrared intensity at Γ, by the Born charges of every cell"], "by_wavenumber_per_cm": {"0 to 100": [7.3, 0.649, 16.0, 0.2, 1.4], "100 to 200": [16.9, 0.548, 30.1, 0.39, 5.3], "200 to 300": [17.6, 0.459, 24.4, 0.44, 10.3], "300 to 400": [15.3, 0.358, 14.9, 0.42, 13.6], "400 to 500": [11.1, 0.302, 7.9, 0.35, 12.7], "500 to 600": [7.5, 0.174, 2.6, 0.25, 7.4], "600 to 700": [6.9, 0.146, 1.6, 0.2, 10.6], "700 to 800": [7.7, 0.135, 1.3, 0.14, 15.6], "800 to 900": [5.5, 0.177, 1.0, 0.12, 10.5], "900 to 1000": [2.3, 0.063, 0.1, 0.05, 3.4], "1000 to 1100": [0.1, 0.051, 0.0, 0.02, 0.2], "1100 to 1200": [0.3, 0.049, 0.0, 0.03, 1.5], "1200 to 1300": [0.6, 0.038, 0.0, 0.02, 2.5], "1300 to 1400": [0.9, 0.053, 0.0, 0.02, 4.4], "1400 to 1500": [0.1, 0.034, 0.0, 0.02, 0.6]}}, "dielectric_response": {"method": "Perturbation theory in r²SCAN+rVV10 by our DFT code, on a shifted 2×2×2 mesh, with the ions' part from the harmonic modes at Γ. One soft mode can dominate that part in a cell, so these are medians over every cell.", "known_error": "These weren't themselves checked against measurements. In 356 oxide cells both constants were a median 2% above those of a method in VASP, whose static constant erred by about 25% against measured oxides. That one was 1.6 to 1.8 times too high for five of nine films with much La or Zr, and only 0.4 to 0.6 of the four highest measured constants, those of Nb₂O₅, SrTa₂O₆, LaLuO₃ and a bismuth borate.", "electronic_dielectric_constant": 2.97, "static_dielectric_constant": 11.1, "mean_born_charges_e": {"Al": 2.51, "B": 1.98, "Ba": 2.62, "Ca": 2.32, "Mg": 1.94, "O": -1.93, "Y": 3.52}}, "run_times": ["r²SCAN+rVV10 relaxation, perturbation theory with a field and Allen–Feldman sums in our DFT code, 6 runs (97 to 99 atoms): 414 to 518 s each on 16 vCPUs (AMD EPYC)."]}